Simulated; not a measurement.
{"guest": "S", "face": "Ti₅Si₃(0001)", "about": "S on the face and between the atoms under it. That bears on whether it gathers at the face of a growing film of Ti5Si3, or is buried in it. The face was cut from the crystal with a = 7.44, c = 5.10 Å, with Si and Ti outermost. In r²SCAN+rVV10 a thinner clean slab has a lower magnetic state, which isn't used.", "coverage": "1 S atom in the cell, or 2.1 on each nm²", "method": "Plane-wave PAW DFT in VASP 6.6.1, with its usual datasets at 450 eV. rev-vdW-DF2 made the structures, from the proposals of the learned potential PET-MAD. RPBE, BEEF-vdW and r²SCAN+rVV10 are single points on those, with all lengths scaled to each one's own lattice. The face is an ideal one, in a small cell with no other defect, and energies are electronic unless they say otherwise. The slab is Ti28Si18, 12.8 Å thick with its lowest 16 atoms held, in a cell of 0.48 nm² by 26.3 Å. Its k-mesh is 3×3 for structures and 5×5 for energies, which are extrapolated from a Gaussian smearing of 0.2 eV, and have a dipole correction. The slab's runs have no spin, and each state was tested for a magnet from one start in rev-vdW-DF2. Against rev-vdW-DF2's, lengths are +1.1% in RPBE, +0.2% in BEEF-vdW, +0.0% in r²SCAN+rVV10. A depth is measured from the surface that a ball of radius 4 Å traces as it rolls over the film's nuclei. An atom is on the face where that is negative, shallow down to 2.15 Å, and deep from there to 4.3 Å.", "search": "PET-MAD relaxed 157 starts of the atom, on the face and under it, and found 7 minima that leave the other atoms on their sites. DFT relaxed the lowest few of each zone. A zone's state is the lowest that ended there. Any structure in which whole planes of the film had slid was set aside, even if lower, since these values are for the unfaulted film. PET-MAD then tried 12 bands between near minima, and 48 pushes of the atom. A top is the highest saddle that DFT converged on the lowest route that was found between two states, and was followed down on both sides. A route may begin at any site on the face whose depth is less than −0.8 Å, since moves along the face are taken to be easier. A lower state or route may exist, and a hop this near the face needn't have the bulk's barrier.", "known_errors": ["Our check against measurements, mostly quoted ones, had only lone atoms in pure metals, with no halogen and only two on a lattice site. It added the interstitials' zero-point energies. For the deepest H's energy against the enthalpy of solution in the bulk, in 14 cases (H), rev-vdW-DF2 was off by a mean 0.11 eV (24% of their mean size), and by 21% in the changes between them, which met our mark. The first figure is 42% in RPBE, 52% in BEEF-vdW and 23% in r²SCAN+rVV10. For the face's state against the deepest, beside the enthalpy of segregation, in 15 cases (C, S, Si and H), rev-vdW-DF2 was off by a mean 0.29 eV (23% of their mean size), and by 56% in the changes between them, which missed our mark. The first figure is 25% in RPBE, 25% in BEEF-vdW and 30% in r²SCAN+rVV10. Those on a lattice site were off by 0.70 eV (50%) and 0.75 eV (79%), against measurements that we had marked beforehand as weak.", "For the barriers against measured ones, most of which are of diffusion in the bulk and were set beside the inner hop's, in 15 cases (C, H, N and O), rev-vdW-DF2 was off by a mean 0.24 eV (18% of their mean size), and by 34% in the changes between them, which missed our mark. The first figure is 17% in RPBE, 19% in BEEF-vdW and 19% in r²SCAN+rVV10.", "In random samples, the differences between a case's states and tops moved by a mean 0.01 eV (1% of their mean size) and at most 0.10 eV, in 174 cases, with two more k-points each way in rev-vdW-DF2. Lone atoms' formation energies then moved by a mean 0.01 eV (1% of their mean size) and at most 0.14 eV, in 171 cases. The Bader charges' grid wasn't tested.", "Our DFT code, a second code with its own datasets, differed on the energies between states and tops by a mean 0.02 eV (1% of their mean size) and at most 0.14 eV, in 122 cases, and in r²SCAN+rVV10 by a mean 0.02 eV (1% of their mean size) and at most 0.15 eV, in 122 cases. It didn't repeat the formation energies.", "On lattice sites, a larger slab moved those differences in rev-vdW-DF2 by a mean 0.11 eV (13% of their mean size) and at most 0.53 eV, in 18 cases, and the formation energies by a mean 0.09 eV (5% of their mean size) and at most 0.59 eV, in 20 cases.", "Between the atoms, a larger slab moved those differences in rev-vdW-DF2 by a mean 0.08 eV (4% of their mean size) and at most 0.37 eV, in 9 cases, and the formation energies by a mean 0.05 eV (4% of their mean size) and at most 0.20 eV, in 9 cases.", "With three times the starts, on the same potential, 1 of 119 states and 1 of 15 tops were new or over 0.05 eV lower."], "states": {"on the face": {"formation_energy_eV": {"from": "H2S less H2, in the gas", "rev-vdW-DF2": -3.19, "RPBE": -2.68, "BEEF-vdW": -3.0, "r²SCAN+rVV10": -3.27, "range": "0.59 eV, 19% of their mean size", "signs": "agree"}, "in_rev-vdW-DF2": {"depth_Å": -1.99, "height_over_the_clean_face's_outermost_atoms_Å": 1.44, "nearest_neighbours_Å": {"Ti": [2.39, 2.39, 2.39]}, "bader_charge_e": -1.03, "largest_move_of_a_film_atom_Å": 0.16, "strain_energy_of_the_film_without_its_guests_on_the_structures_mesh_eV": 0.26, "wavenumbers_cm-1": "208 215 285", "it_and_its_neighbours_Å": "S 0.00 0.00 1.44; Ti -0.91 -1.58 -0.10; Ti -0.91 1.58 -0.10; Ti 1.83 0.00 -0.10"}}, "shallow": {"formation_energy_eV": {"from": "H2S less H2, in the gas", "rev-vdW-DF2": -3.05, "RPBE": -2.19, "BEEF-vdW": -2.58, "r²SCAN+rVV10": -2.97, "range": "0.86 eV, 32% of their mean size", "signs": "agree"}, "energy_over_that_on_the_face_eV": {"rev-vdW-DF2": 0.13, "RPBE": 0.49, "BEEF-vdW": 0.42, "r²SCAN+rVV10": 0.3, "range": "0.36 eV, 107% of their mean size", "signs": "agree"}, "in_rev-vdW-DF2": {"depth_Å": 0.64, "height_over_the_clean_face's_outermost_atoms_Å": -1.23, "nearest_neighbours_Å": {"Ti": [2.32, 2.32, 2.32, 2.36, 2.36, 2.36]}, "bader_charge_e": -1.44, "largest_move_of_a_film_atom_Å": 0.18, "strain_energy_of_the_film_without_its_guests_on_the_structures_mesh_eV": 0.35, "wavenumbers_cm-1": "342 372 376", "it_and_its_neighbours_Å": "S 0.00 0.00 -1.23; Ti 1.99 0.00 -0.06; Ti -1.00 1.73 -0.06; Ti -1.00 -1.73 -0.06; Ti 0.95 -1.65 -2.63; Ti 0.95 1.65 -2.63; Ti -1.91 0.00 -2.63"}}, "deep": {"formation_energy_eV": {"from": "H2S less H2, in the gas", "rev-vdW-DF2": -3.21, "RPBE": -2.3, "BEEF-vdW": -2.73, "r²SCAN+rVV10": -3.1, "range": "0.91 eV, 32% of their mean size", "signs": "agree"}, "energy_over_that_on_the_face_eV": {"rev-vdW-DF2": -0.03, "RPBE": 0.37, "BEEF-vdW": 0.27, "r²SCAN+rVV10": 0.17, "range": "0.40 eV, 190% of their mean size", "signs": "too near zero to tell"}, "in_rev-vdW-DF2": {"depth_Å": 3.23, "height_over_the_clean_face's_outermost_atoms_Å": -3.81, "nearest_neighbours_Å": {"Ti": [2.35, 2.35, 2.35, 2.35, 2.35, 2.35]}, "bader_charge_e": -1.41, "largest_move_of_a_film_atom_Å": 0.17, "strain_energy_of_the_film_without_its_guests_on_the_structures_mesh_eV": 0.34, "wavenumbers_cm-1": "368 369 372", "it_and_its_neighbours_Å": "S 0.00 0.00 -3.81; Ti 0.95 1.65 -2.44; Ti 0.95 -1.65 -2.44; Ti -1.90 0.00 -2.44; Ti -0.96 1.66 -5.17; Ti -0.96 -1.66 -5.17; Ti 1.92 0.00 -5.17"}}}, "barriers": {"rates": "By transition-state theory for one atom, at kT/h over the highest in free energy of the top and the two states, with no tunnelling or count of equivalent paths. Only that atom vibrates, harmonically and as in rev-vdW-DF2, with modes under 50 cm⁻¹ raised to that. At a top it has the two modes across its own motion.", "°C": [200, 300, 400], "from the face to the shallow state": {"route": "PET-MAD's route has 1 saddle.", "inward": {"barrier_eV": {"rev-vdW-DF2": 2.89, "RPBE": 2.99, "BEEF-vdW": 3.07, "r²SCAN+rVV10": 3.2, "range": "0.31 eV, 10% of their mean size"}, "rev-vdW-DF2_zero_point_change_to_the_top_eV": 0.01, "rev-vdW-DF2_prefactor_at_300_°C_per_s": "2.7e+12", "log10_rate_constant_per_s": {"rev-vdW-DF2": [-18.5, -13.1, -9.3], "RPBE": [-19.5, -13.9, -10.0], "BEEF-vdW": [-20.4, -14.7, -10.6], "r²SCAN+rVV10": [-21.7, -15.7, -11.5], "range": [3.2, 2.6, 2.2]}}, "outward": {"barrier_eV": {"rev-vdW-DF2": 2.76, "RPBE": 2.51, "BEEF-vdW": 2.66, "r²SCAN+rVV10": 2.9, "range": "0.39 eV, 14% of their mean size"}, "rev-vdW-DF2_zero_point_change_to_the_top_eV": -0.02, "rev-vdW-DF2_prefactor_at_300_°C_per_s": "6.8e+12", "log10_rate_constant_per_s": {"rev-vdW-DF2": [-16.4, -11.3, -7.7], "RPBE": [-13.7, -9.1, -5.8], "BEEF-vdW": [-15.3, -10.4, -6.9], "r²SCAN+rVV10": [-17.9, -12.5, -8.7], "range": [4.2, 3.4, 2.9]}}, "top_in_rev-vdW-DF2": {"depth_Å": -0.71, "height_over_the_clean_face's_outermost_atoms_Å": 0.1, "nearest_neighbours_Å": {"Ti": [2.15, 2.15, 2.31], "Si": [2.51]}, "bader_charge_e": -1.22, "largest_move_of_a_film_atom_Å": 0.59, "strain_energy_of_the_film_without_its_guests_on_the_structures_mesh_eV": 1.63, "wavenumbers_cm-1": "291 518", "it_and_its_neighbours_Å": "S 0.00 0.00 0.10; Ti 2.09 0.54 0.11; Ti -1.51 -1.54 0.11; Ti -1.14 1.97 -0.27; Si 1.25 -2.17 0.20"}, "minima_on_its_two_sides_in_rev-vdW-DF2": {"outer": {"is": "on the face", "depth_Å": -1.99, "eV_against_the_top_on_the_structures_mesh": -2.9}, "inner": {"is": "shallow", "depth_Å": 0.65, "eV_against_the_top_on_the_structures_mesh": -2.77}}}, "from the shallow state to the deep state": {"route": "PET-MAD's route has 1 saddle.", "inward": {"barrier_eV": {"rev-vdW-DF2": 3.58, "RPBE": 3.47, "BEEF-vdW": 3.55, "r²SCAN+rVV10": 3.81, "range": "0.34 eV, 9% of their mean size"}, "rev-vdW-DF2_zero_point_change_to_the_top_eV": -0.02, "rev-vdW-DF2_prefactor_at_300_°C_per_s": "6.3e+12", "log10_rate_constant_per_s": {"rev-vdW-DF2": [-25.1, -18.5, -13.8], "RPBE": [-24.0, -17.6, -13.0], "BEEF-vdW": [-24.8, -18.2, -13.6], "r²SCAN+rVV10": [-27.7, -20.6, -15.6], "range": [3.7, 3.0, 2.6]}}, "outward": {"barrier_eV": {"rev-vdW-DF2": 3.73, "RPBE": 3.59, "BEEF-vdW": 3.69, "r²SCAN+rVV10": 3.94, "range": "0.35 eV, 9% of their mean size"}, "rev-vdW-DF2_zero_point_change_to_the_top_eV": -0.02, "rev-vdW-DF2_prefactor_at_300_°C_per_s": "6.5e+12", "log10_rate_constant_per_s": {"rev-vdW-DF2": [-26.8, -19.9, -15.0], "RPBE": [-25.2, -18.5, -13.9], "BEEF-vdW": [-26.3, -19.5, -14.7], "r²SCAN+rVV10": [-29.0, -21.7, -16.6], "range": [3.8, 3.2, 2.7]}}, "top_in_rev-vdW-DF2": {"depth_Å": 1.95, "height_over_the_clean_face's_outermost_atoms_Å": -2.58, "nearest_neighbours_Å": {"Ti": [2.22, 2.22, 2.22]}, "bader_charge_e": -1.24, "largest_move_of_a_film_atom_Å": 0.39, "strain_energy_of_the_film_without_its_guests_on_the_structures_mesh_eV": 1.45, "wavenumbers_cm-1": "401 408", "it_and_its_neighbours_Å": "S 0.00 0.00 -2.58; Ti -2.22 -0.01 -2.55; Ti 1.12 1.92 -2.56; Ti 1.12 -1.92 -2.55"}, "minima_on_its_two_sides_in_rev-vdW-DF2": {"outer": {"is": "shallow", "depth_Å": 0.64, "eV_against_the_top_on_the_structures_mesh": -3.51}, "inner": {"is": "deep", "depth_Å": 3.24, "eV_against_the_top_on_the_structures_mesh": -3.67}}}}, "run_times": ["rev-vdW-DF2 single points on a crystal at several volumes in VASP (16 atoms): 1,258 s on 16 vCPUs (Intel Xeon).", "RPBE single points on a crystal at several volumes in VASP (16 atoms): 595 s on 16 vCPUs (AMD EPYC).", "BEEF-vdW single points on a crystal at several volumes in VASP (16 atoms): 1,285 s on 16 vCPUs (Intel Xeon).", "r²SCAN+rVV10 single points on a crystal at several volumes in VASP (16 atoms): 1,272 s on 16 vCPUs (Intel Xeon).", "a search with the learned potential PET-MAD, 6 runs (46 to 47 atoms): 4 to 1,264 s each on 16 vCPUs (AMD EPYC, Intel Xeon).", "rev-vdW-DF2 relaxation of a slab in VASP, with the learned potential PET-MAD choosing the steps, 5 runs (46 to 47 atoms): 710 to 978 s each on 16 vCPUs (AMD EPYC).", "rev-vdW-DF2 single point on a slab in VASP, with Bader's charges by critic2, 6 runs (46 to 47 atoms): 639 to 1,152 s each on 16 vCPUs (AMD EPYC, Intel Xeon).", "RPBE, BEEF-vdW and r²SCAN+rVV10 single points on a slab in VASP, 6 runs (46 to 47 atoms): 2,834 to 3,977 s each on 16 vCPUs (AMD EPYC, Intel Xeon).", "rev-vdW-DF2 test for spin in VASP (46 atoms): 6,282 s on 16 vCPUs (Intel Xeon).", "rev-vdW-DF2 test for spin, force constants of a guest, and single point without it in VASP, 5 runs (47 atoms): 2,357 to 10,270 s each on 16 vCPUs (AMD EPYC).", "rev-vdW-DF2 search for a saddle in VASP, with the learned potential PET-MAD choosing the steps, 2 runs (47 atoms): 1,540 to 1,782 s each on 16 vCPUs (AMD EPYC, Intel Xeon).", "rev-vdW-DF2 relaxations from a saddle's two sides in VASP, with the learned potential PET-MAD choosing the steps, 2 runs (47 atoms): 2,159 to 3,011 s each on 16 vCPUs (AMD EPYC, Intel Xeon).", "rev-vdW-DF2 relaxation of a molecule, and its single points in four functionals, in VASP, 2 runs (2 to 3 atoms): 132 to 206 s each on 16 vCPUs (AMD EPYC)."]}